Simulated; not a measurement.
{"stack_from_the_bottom_up": "Cu(001) | about 7.5 F atoms per nm² | Cu(001)", "subject": "The electrical resistance and the adhesion of a join that holds foreign atoms, such as an etch, a precursor or the air leaves, as at the floor of a via in a chip's wiring.", "series": ["Conductors on both sides of about 7.5 F atoms per nm² (what changes is the conductor)", "About 7.5 foreign atoms per nm² between two crystals of Cu(001) (what changes is their element)"], "method": {"structure": "Plane-wave PAW r²SCAN in our DFT code, at 0 K, with a smooth cutoff centred on 570 eV and no spin–orbit coupling. The slab has 126 atoms and 58 Å², with vacuum beyond it and a dipole correction. Its crystals share one plane lattice, at which each bulk was relaxed along the normal. Each lead's outer planes keep that bulk's spacing, and the upper ones move as one block. The rest was relaxed with 16 k-points in the plane and 0.2 eV of Gaussian smearing, without spin.", "search": "The learned potentials PET-MAD-XS and PET-MAD proposed forms, in 1,260 relaxations and short anneals. Those varied each crystal's translation and twin, the foreign atoms' places, and the number of each lead's atoms at its face (by whole formula units), which come from or go to its bulk. 4 of 4 independent searches ended within 0.01 J/m² of PET-MAD's lowest. r²SCAN relaxed 13 forms, and the lowest that kept both leads' crystals whole is given. The faces, their orientation and the repeat were chosen, and the foreign atoms were kept at the join and from forming a gas's molecules, so their loss wasn't tried.", "resistance": "Landauer transmission at zero bias between two semi-infinite perfect crystals, from plane-wave PAW DFT in our DFT code, in r²SCAN, PBEsol and LAK (the meta-GGA of Lebeda, Aschebrock and Kümmel), all on one structure. The junction's potential comes from a slab of 216 atoms, with about 15 Å or more of each crystal, k-points that span 38 Å or more, a Gaussian smearing of 0.1 eV and no search for lower electronic states. Each crystal's potential comes from a bulk run of its own. The plane waves fade out smoothly around 570 eV in r²SCAN, 510 eV in PBEsol and 570 eV in LAK. The conductance per area, G, is averaged over the electrons' energies at 300 K, with the atoms at rest, and is summed over 74 inequivalent k-points in r²SCAN, on a fixed mesh of 12×12. With G₁ and G₂ the perfect crystals' ballistic conductances, the specific resistance is 1/G − (1/G₁ + 1/G₂)/2, a formula that takes the arriving electrons' directions to be randomised. 1 fΩ m² is 10⁻¹⁵ Ω m².", "adhesion": "The work of separation is the least that was found for a cut at the join, with the foreign atoms free to take any place on either face, so a fast crack may need more. The leads' atoms only relax after each such move, though that can rebuild a face. None comes from or goes to the bulk on parting, so the faces keep any vacancies of the join. The potentials relaxed 702 partings, and r²SCAN their best 6. Those came from two independent searches, whose works differed by 0.03 J/m² (1.6%). They tried other places for the foreign atoms only in cuts that ran among them or within about a plane of the nearest, though then from any depth, and only relaxed the other cuts. Each half keeps the stack's plane lattice, and was shaken and relaxed by r²SCAN, with no other search for reconstructions. The energies are single points with 30 k-points and 0.15 eV of smearing, extrapolated to none, each with a search for lower electronic states, which tries other magnetic orders in r²SCAN only. PBEsol and RPBE use r²SCAN's structures, scaled evenly to their own mean volume of the two leads."}, "checks_and_errors": {"resistance": "This method missed its lab check. On sharp joins of 27 pairs of elemental metals, the main method differed from the resistances measured in cold, mostly sputtered multilayers by a factor of 1.8 on average, with 16 too high, and several off by over threefold. A magnet counted by a quarter of the sum of its two spins' resistances. Without the 4 pairs that mix most in those samples the mean factor was 1.6. Where two pairs' measurements differ by over 75%, it ordered them rightly 83% of the time. Through a layer of h-BN it was many orders of magnitude under the one measurement, whose transferred sheet may not have been in clean contact. We found no usable measurement for a conducting liner, a residue or a compound's join. As a second code, SIESTA with TBtrans repeated 88 of our smaller junctions in PBEsol, on the same structures and by the same formula. Of those, 53 had a liner or residue, and 81 were drawn at random. It gave no result on 2 more. It hadn't finished 2 more. Our DFT code's whole resistance differed from SIESTA's by a median 1.9%, and by at most 17%.", "adhesion": "Works of adhesion missed our lab check, on 12 similar pairs, nearly all with Cu. Clean cells at 0 K differed from the measurements, most of which were made hot, by 99% of their size on average (10 too high).", "our_tests_of_these_stacks": "In 12 stacks, longer leads with refined k-points moved the resistance by under 4%, but by 9% through graphene. In eight, denser k-points moved the work by under 1%. The structure is far less sure. Nearly tied forms have differed twofold in resistance. In ten such joins a repeat of 1.6 to 2 times the area, with nearly the same amount, changed the resistance by a median 11% and by up to 33%. It changed the work by a median 11% and by up to 43%, except that the weakest join's doubled. Those changes include any misses of the searches. In 12 drawn at random, a search of twice the effort from another seed ended over 0.01 J/m² lower twice and higher twice, by up to 0.09 J/m² (about 4% of a typical work). ", "limits": "A join with foreign atoms is in the lowest form that was found with the conductors' faces free to rearrange, and not as a process would leave it. Leads of one conductor are aligned or twinned, so their clean join has no ordinary grain boundary and little or no resistance, whereas two conductors' has its own. The repeat is too small for wide islands. Semilocal functionals can make an oxide or a halide conduct too well."}, "layers_in_r²SCAN": {"lower Cu": {"crystal": "fcc", "surface_cells": 9, "principal_strains_in_the_plane_percent": [0.0, 0.0], "strain_along_the_normal_percent": 0.0}, "F": {"atoms": {"F": 4}, "atoms_per_nm2": 7.0, "range_of_their_heights_A": 0.02}, "upper Cu": {"crystal": "fcc", "surface_cells": 9, "principal_strains_in_the_plane_percent": [0.0, 0.0], "strain_along_the_normal_percent": 0.0, "least_angle_between_its_closest_rows_and_those_of_the_crystal_below_deg": 0}, "the_conductor's_atoms_at_the_join_beyond_two_perfect_faces": -4}, "resistance": {"by_method": {"r²SCAN": {"specific_resistance_fOhm_m2": 0.671, "conductance_per_fOhm_m2": 0.6368, "perfect_crystal's_ballistic_conductance_per_fOhm_m2": 1.11, "percent_of_channels_reflected": 42.7, "change_in_the_resistance_on_every_other_k_point_percent": 1.7}, "PBEsol": {"specific_resistance_fOhm_m2": 0.62, "conductance_per_fOhm_m2": 0.6587, "perfect_crystal's_ballistic_conductance_per_fOhm_m2": 1.11, "percent_of_channels_reflected": 40.8, "change_in_the_resistance_on_every_other_k_point_percent": 1.7}, "LAK": {"specific_resistance_fOhm_m2": 0.698, "conductance_per_fOhm_m2": 0.6249, "perfect_crystal's_ballistic_conductance_per_fOhm_m2": 1.11, "percent_of_channels_reflected": 43.6, "change_in_the_resistance_on_every_other_k_point_percent": 0.5}}, "range_across_methods_as_percent_of_their_mean": 11.7, "what_it_adds_to_a_via_of_10_by_10_nm_in_r²SCAN_ohm": 6.71}, "adhesion": {"the weakest cut": {"work_of_separation_J_m2": {"r²SCAN": 1.73, "PBEsol": 1.75, "RPBE": 0.83}, "F_atoms_on_each_half": {"lower": 2, "upper": 2}, "outer_layers_of_each_relaxed_half_ending_at_its_face": {"lower": "9 Cu / 5 Cu / 2 F", "upper": "9 Cu / 9 Cu / 2 F"}, "work_functions_of_the_parted_faces_in_r²SCAN_eV": {"lower half": 5.75, "upper half": 5.33}}}, "the_last_work_in_two_codes_by_r²SCAN_on_the_relaxation's_k_points_J_m2": {"VASP": 1.7, "our DFT code": 1.7}, "other_low_forms": [{"r²SCAN_energy_over_the_given_form_J_m2": 0.007, "the_conductor's_atoms_at_the_join_beyond_two_perfect_faces": -5, "r²SCAN_specific_resistance_fOhm_m2": 0.776}, {"r²SCAN_energy_over_the_given_form_J_m2": 0.026, "the_conductor's_atoms_at_the_join_beyond_two_perfect_faces": 5, "r²SCAN_specific_resistance_fOhm_m2": 0.648}], "with_copper_for_comparison": {"Cu(111) | about 7.5 F atoms per nm² | Cu(111)": {"specific_resistance_fOhm_m2": {"r²SCAN": 1.11, "PBEsol": 1.05, "LAK": 1.14}, "work_of_separation_J_m2": {"r²SCAN": 1.47, "PBEsol": 1.47, "RPBE": 0.62}, "notes": ["On parting, 1 Cu of the leads moved by over 1 Å (up to 2.7), and the work includes whatever that rebuilding gains."]}}, "bonds_and_charges_in_r²SCAN": {"F": {"its_atoms": {"F": {"atoms": 4, "mean_bader_charge_e": -0.74}}, "their_neighbours": {"F-F": {"shortest_A": 2.49}, "F-Cu": {"shortest_A": 2.09, "within_2.27_A": {"for_each_atom": 3.8, "mean_A": 2.17}}}, "the_leads'_atoms_within_its_range_of_heights": {"Cu": {"atoms": 5, "mean_bader_charge_e": 0.06}}, "the_leads'_atoms_that_it_touches_beyond_that_range": {"Cu": {"atoms": 12, "mean_bader_charge_e": 0.19}}}, "the leads' deeper relaxed planes": {"lower Cu": {"Cu": {"atoms": 21, "mean_bader_charge_e": 0.01}}, "upper Cu": {"Cu": {"atoms": 27, "mean_bader_charge_e": 0.0}}}, "net_bader_charge_e_per_nm2": {"F": -5.1}}, "notes": ["From the bottom up, the repeat's layers of atoms around the F are 9 Cu / 9 Cu / 5 Cu + 4 F / 9 Cu / 9 Cu, with 1.8, 1.8, 1.8 and 1.8 Å between their mean heights. The plane there that the fewest bonds between the leads' atoms cross has 56% as many as in the lower crystal, counting a bond as fading from 2.6 to 2.91 Å."], "structure": {"about": "The relaxed slab. Its first 27 atoms and its next 27 are perfect crystal, which the lower and the upper lead continue.", "cell_A": [[7.5853, 0.0, 0.0], [0.0, 7.5853, 0.0], [0.0, 0.0, 39.0]], "atoms_A": [["Cu", 1.264, 1.264, 10.076], ["Cu", 1.264, 3.793, 10.076], ["Cu", 1.264, 6.321, 10.076], ["Cu", 3.793, 1.264, 10.076], ["Cu", 3.793, 3.793, 10.076], ["Cu", 3.793, 6.321, 10.076], ["Cu", 6.321, 1.264, 10.076], ["Cu", 6.321, 3.793, 10.076], ["Cu", 6.321, 6.321, 10.076], ["Cu", 0.0, 0.0, 8.288], ["Cu", 0.0, 2.528, 8.288], ["Cu", 0.0, 5.057, 8.288], ["Cu", 2.528, 0.0, 8.288], ["Cu", 2.528, 2.528, 8.288], ["Cu", 2.528, 5.057, 8.288], ["Cu", 5.057, 0.0, 8.288], ["Cu", 5.057, 2.528, 8.288], ["Cu", 5.057, 5.057, 8.288], ["Cu", 6.321, 6.321, 6.5], ["Cu", 6.321, 1.264, 6.5], ["Cu", 6.321, 3.793, 6.5], ["Cu", 1.264, 6.321, 6.5], ["Cu", 1.264, 1.264, 6.5], ["Cu", 1.264, 3.793, 6.5], ["Cu", 3.793, 6.321, 6.5], ["Cu", 3.793, 1.264, 6.5], ["Cu", 3.793, 3.793, 6.5], ["Cu", -0.001, 5.059, 26.113], ["Cu", -0.001, 0.002, 26.113], ["Cu", -0.001, 2.531, 26.113], ["Cu", 2.527, 5.059, 26.113], ["Cu", 2.527, 0.002, 26.113], ["Cu", 2.527, 2.531, 26.113], ["Cu", 5.056, 5.059, 26.113], ["Cu", 5.056, 0.002, 26.113], ["Cu", 5.056, 2.531, 26.113], ["Cu", 1.263, 6.323, 27.901], ["Cu", 1.263, 1.267, 27.901], ["Cu", 1.263, 3.795, 27.901], ["Cu", 3.792, 6.323, 27.901], ["Cu", 3.792, 1.267, 27.901], ["Cu", 3.792, 3.795, 27.901], ["Cu", 6.32, 6.323, 27.901], ["Cu", 6.32, 1.267, 27.901], ["Cu", 6.32, 3.795, 27.901], ["Cu", 2.527, 0.002, 29.688], ["Cu", 2.527, 2.531, 29.688], ["Cu", 2.527, 5.059, 29.688], ["Cu", 5.056, 0.002, 29.688], ["Cu", 5.056, 2.531, 29.688], ["Cu", 5.056, 5.059, 29.688], ["Cu", -0.001, 0.002, 29.688], ["Cu", -0.001, 2.531, 29.688], ["Cu", -0.001, 5.059, 29.688], ["Cu", 3.779, 1.318, 17.197], ["Cu", 3.809, 3.728, 17.197], ["Cu", 6.303, 3.739, 17.197], ["Cu", 2.535, 2.523, 19.001], ["Cu", 6.328, 1.327, 17.197], ["Cu", 1.272, 1.421, 17.198], ["Cu", 5.056, 5.038, 15.451], ["Cu", 5.05, 0.02, 15.444], ["Cu", 5.06, 2.529, 15.411], ["Cu", -0.005, 5.066, 15.453], ["Cu", 0.008, 0.041, 15.441], ["Cu", 7.578, 2.515, 15.375], ["Cu", 2.538, 5.033, 15.469], ["Cu", 2.517, 0.027, 15.464], ["Cu", 2.534, 2.524, 15.398], ["Cu", 3.783, 3.813, 13.666], ["Cu", 3.785, 6.321, 13.677], ["Cu", 3.796, 1.241, 13.651], ["Cu", 6.328, 3.817, 13.662], ["Cu", 6.327, 6.318, 13.677], ["Cu", 6.312, 1.243, 13.645], ["Cu", 1.268, 3.813, 13.658], ["Cu", 1.268, 6.32, 13.673], ["Cu", 1.266, 1.25, 13.652], ["Cu", 2.53, 2.529, 11.878], ["Cu", 2.529, 5.061, 11.858], ["Cu", 2.528, -0.004, 11.865], ["Cu", 5.055, 2.534, 11.886], ["Cu", 5.055, 5.06, 11.867], ["Cu", 5.058, 7.574, 11.863], ["Cu", -0.001, 2.531, 11.879], ["Cu", 0.002, 5.061, 11.86], ["Cu", 0.0, -0.004, 11.864], ["Cu", 5.049, 0.024, 18.956], ["Cu", 2.536, 5.037, 18.926], ["Cu", 0.008, 0.042, 18.958], ["Cu", 5.059, 2.531, 18.987], ["Cu", 5.054, 5.039, 18.947], ["Cu", 2.516, 0.03, 18.936], ["Cu", 7.577, 2.513, 19.024], ["Cu", 7.576, 5.072, 18.95], ["Cu", 3.796, 1.244, 20.75], ["Cu", 3.781, 3.815, 20.731], ["Cu", 3.784, 6.322, 20.72], ["Cu", 6.311, 1.246, 20.755], ["Cu", 6.326, 3.818, 20.736], ["Cu", 6.325, 6.32, 20.722], ["Cu", 1.266, 1.253, 20.748], ["Cu", 1.268, 3.816, 20.741], ["Cu", 1.268, 6.322, 20.726], ["Cu", 5.054, 2.538, 22.51], ["Cu", 5.053, 5.064, 22.532], ["Cu", 5.057, 7.574, 22.536], ["Cu", -0.002, 2.534, 22.517], ["Cu", 0.001, 5.064, 22.54], ["Cu", -0.002, -0.004, 22.535], ["Cu", 2.529, 2.531, 22.519], ["Cu", 2.528, 5.064, 22.542], ["Cu", 2.527, -0.003, 22.536], ["Cu", 6.319, 3.792, 24.316], ["Cu", 6.32, 6.323, 24.324], ["Cu", 6.318, 1.27, 24.313], ["Cu", 1.263, 3.791, 24.318], ["Cu", 1.263, 6.325, 24.323], ["Cu", 1.263, 1.269, 24.317], ["Cu", 3.792, 3.792, 24.317], ["Cu", 3.791, 6.324, 24.326], ["Cu", 3.794, 1.269, 24.314], ["F", 2.51, 6.258, 17.196], ["F", 5.018, 6.355, 17.206], ["F", 0.923, 4.207, 17.219], ["F", 7.507, 6.493, 17.197]]}, "run_times": ["r²SCAN relaxation of a bulk crystal, in our DFT code (1 atoms): 8 s on 8 vCPUs (AMD EPYC).", "r²SCAN relaxation of the bulk crystals on their common plane lattice, in our DFT code (1 atoms): 13 s on 16 vCPUs (Intel Xeon).", "search for the stack's forms with the learned potentials PET-MAD-XS and PET-MAD, 4 runs (126 atoms): 2,312 to 3,812 s each on 16 vCPUs (AMD EPYC).", "r²SCAN relaxation of the stack, in our DFT code, 13 runs (125 to 135 atoms): 520 to 2,266 s each on 16 vCPUs (AMD EPYC, Intel Xeon).", "r²SCAN single point of a strained bulk crystal, in our DFT code (1 atoms): 25 s on 16 vCPUs (Intel Xeon).", "r²SCAN single point, in our DFT code, 3 runs (125 to 135 atoms): 60 to 76 s each on one H100.", "search for the weakest cut with the learned potentials PET-MAD-XS and PET-MAD, 2 runs (126 atoms): 274 to 297 s each on 16 vCPUs (AMD EPYC).", "r²SCAN relaxation of one of the parted halves, in our DFT code, 12 runs (55 to 71 atoms): 88 to 415 s each on 16 vCPUs (AMD EPYC, Intel Xeon).", "r²SCAN single point, in our DFT code, 2 runs (61 to 65 atoms): 1,042 to 1,270 s each on 16 vCPUs (AMD EPYC, Intel Xeon).", "PBEsol relaxation of a bulk crystal, in our DFT code (1 atoms): 7 s on 16 vCPUs (AMD EPYC).", "PBEsol single point, in our DFT code, 2 runs (61 to 65 atoms): 488 to 1,265 s each on 16 vCPUs (Intel Xeon).", "RPBE relaxation of a bulk crystal, in our DFT code (1 atoms): 7 s on 16 vCPUs (AMD EPYC).", "RPBE single point, in our DFT code, 2 runs (61 to 65 atoms): 635 to 1,047 s each on 16 vCPUs (Intel Xeon).", "PBEsol single point, in our DFT code (126 atoms): 718 s on 32 vCPUs (Intel Xeon).", "RPBE single point, in our DFT code (126 atoms): 1,233 s on 32 vCPUs (AMD EPYC 9755).", "r²SCAN transmission in our DFT code, 3 runs (215 to 225 atoms): 103 to 114 s each on one H100.", "PBEsol transmission in our DFT code (216 atoms): 107 s on one H100.", "LAK transmission in our DFT code (216 atoms): 107 s on one H100."]}